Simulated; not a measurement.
{"formula": "Mg5Pd", "space_group": "P4/mmm", "property": "orbital make-up of the electronic states", "method": {"name": "r²SCAN, with Löwdin's projections of the states", "program": "our DFT code", "known_error": "In our tests on 61 crystals, our DFT code and VASP agreed within 0.05 eV on a centre and 1 point on a share nine times in ten, but another choice of orbitals often changes a share by 10 to 60% of itself, and typically moves a centre by 0.1 eV, or by 0.3 for an early metal's d and 0.7 for a metal's p."}, "notes": ["Our DFT code projects the states on free atoms' orbitals, made orthogonal by Löwdin's method, and our own script averages over energy, so counts and shares are approximate.", "A shell's centre is the mean energy of the middle 80% of its filled states, over all its element's atoms, and its marks are the means around their 10% and 90% points. Its count includes its share of the bonds, so a formally empty shell has one too.", "Energies are from the Fermi level, and states are counted down to −12 eV. A shell may have gaps between its marks, so its centre is a mean and needn't be a level. Weight in a distant band can pull a mark far out, and the centre too.", "Densities of states are of both spins, and are converged to about 5%, except beside narrow peaks and in dips. Those at the Fermi level are averaged over about 0.1 eV, so beside a steep edge they take in its tail."], "caution": "Some of these results are doubtful; see the notes after them.", "structure": {"cell": {"a": 3.251, "c": 11.434}, "sites": [["Mg", "1a", 0, 0, 0], ["Mg", "2g", 0, 0, 0.3707], ["Mg", "2h", 0.5, 0.5, 0.185], ["Pd", "1d", 0.5, 0.5, 0.5]], "relaxed_in": "r²SCAN", "starting_structure": "a calculated one from the Alexandria database"}, "values": {"filled_shells": {"Pd 4d": {"electrons_per_atom": 9.7, "centre_eV": -3.28, "lower_mark_eV": -4.3, "upper_mark_eV": -2.3}}, "states_at_the_fermi_level_per_eV_per_atom": 0.29, "mean_states_per_eV_per_atom_in_ranges_from_the_fermi_level": {"−1.5 to 0 eV": 0.35, "−0.3 to 0 eV": 0.31, "0 to 0.3 eV": 0.33, "0 to 1.5 eV": 0.38}, "shares_at_the_fermi_level_percent": {"Pd 4d": 6, "the rest": 94}, "states_at_the_fermi_level_per_eV_per_atom_of_its_element": {"Pd 4d": 0.11}}, "ground_state": {"method": "r²SCAN", "program": "our DFT code", "energy_above_hull_meV_per_atom": 39, "magnetic_order": "none"}, "notes_on_the_results": {"notes": ["Within 1.5 eV of the Fermi level the density of states, per eV and atom and averaged over about 0.1 eV, is highest (0.44) at +1.30 eV. Within 1.5 eV of the Fermi level it is lowest (0.29) at −0.05 eV.", "The rest of the states lies in shells that aren't named, such as most elements' outer s, or in no orbital, as between the atoms. At the Fermi level it is so large that the named shells are a poor description. Most metals' empty p shells aren't projected on, so their neighbours' counts and shares take in part of that weight.", "The remaining notes are on the crystal's structure and ground state.", "Learned potentials relaxed some other structures of this formula and put them higher, and DFT didn't calculate them, so one may still be lower."]}, "run_times": {"this_property": ["Our DFT code, r²SCAN single point with density of states (6 atoms, 363 k-points, 2,400-point k-mesh for the density of states): 19 s on 4 vCPUs (AMD EPYC)."]}}